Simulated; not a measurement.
{"formula": "Ca2FeN2", "space_group": "C2/m", "property": "infrared spectrum", "method": {"name": "r²SCAN, from the harmonic vibrations at Γ and the Born charges, with those charges from Berry phases, and with the electronic permittivity in HSE06", "program": "dft", "known_error": "In our tests of r²SCAN on 200 measured infrared and Raman lines of 41 crystals, half of the frequencies were within 1.6% and nine in ten within 7%, soft ones worst, but no intensity was compared with a measurement; none of those tests was on a magnet."}, "notes": ["In our tests HSE06's electronic permittivity was 5% below the measured one in MnO, and 7 to 25% below PBEsol+U's in four oxides.", "By symmetry, the optical modes are 10Ag + 5Bg, seen in Raman spectra alone; and 4Au + 8Bu, seen in infrared spectra alone.", "Only a few kinds of bond are examined in naming a mode's motion, so it may also stretch others.", "The lines are at their harmonic, transverse frequencies. Stability away from Γ wasn't calculated. Intensities are areas, averaged over directions and for a mole of the formula as it's written. A relative one has the largest as 100, and is null where symmetry forbids the line. Brackets give the direction of the field that is absorbed. Only the main shares of the kinetic energy are given.", "The remaining notes are on the crystal's structure and ground state.", "r²SCAN can choose the wrong magnetic order, or give one to a crystal that really has none."], "caution": "The crystal's structure or ground state is in some doubt; see the notes after the results.", "structure": {"cell": {"a": 10.835, "b": 4.957, "c": 6.778, "beta": 121}, "sites": [["Ca", "4i", 0.0393, 0, 0.2653], ["Ca", "4i", 0.3222, 0, 0.907], ["Fe", "4i", 0.3706, 0, 0.376], ["N", "4i", 0.1876, 0, 0.1117], ["N", "4i", 0.4797, 0, 0.698]], "relaxed_in": "r²SCAN", "starting_structure": "a calculated one from the Materials Project"}, "values": {"infrared_active_lines": 12, "strongest_line_cm-1": 577, "its_intensity_km_per_mol": 1412, "total_intensity_km_per_mol": 4011, "highest_polar_longitudinal_frequency_cm-1": 713, "lines": [{"frequency_cm-1": 143, "symmetry": "Bg", "relative_intensity": null, "raman_active": true, "kinetic_energy": "Fe 87%", "motion": "turns Fe₂N₄ groups"}, {"frequency_cm-1": 159, "symmetry": "Bu (⊥ b)", "relative_intensity": 20, "raman_active": false, "kinetic_energy": "Ca 56%, Fe 34%"}, {"frequency_cm-1": 159, "symmetry": "Ag", "relative_intensity": null, "raman_active": true, "kinetic_energy": "Ca 86%"}, {"frequency_cm-1": 180, "symmetry": "Bg", "relative_intensity": null, "raman_active": true, "kinetic_energy": "Ca 75%, N 21%"}, {"frequency_cm-1": 183, "symmetry": "Ag", "relative_intensity": null, "raman_active": true, "kinetic_energy": "Fe 56%, Ca 34%"}, {"frequency_cm-1": 186, "symmetry": "Bu (⊥ b)", "relative_intensity": 11, "raman_active": false, "kinetic_energy": "Ca 74%, Fe 19%"}, {"frequency_cm-1": 194, "symmetry": "Au (∥ b)", "relative_intensity": 21, "raman_active": false, "kinetic_energy": "Fe 61%, Ca 37%"}, {"frequency_cm-1": 214, "symmetry": "Ag", "relative_intensity": null, "raman_active": true, "kinetic_energy": "Ca 93%"}, {"frequency_cm-1": 236, "symmetry": "Bu (⊥ b)", "relative_intensity": 6, "raman_active": false, "kinetic_energy": "Ca 88%"}, {"frequency_cm-1": 237, "symmetry": "Bg", "relative_intensity": null, "raman_active": true, "kinetic_energy": "Ca 88%"}, {"frequency_cm-1": 248, "symmetry": "Ag", "relative_intensity": null, "raman_active": true, "kinetic_energy": "Ca 81%"}, {"frequency_cm-1": 252, "symmetry": "Au (∥ b)", "relative_intensity": 0, "raman_active": false, "kinetic_energy": "Ca 95%"}, {"frequency_cm-1": 260, "symmetry": "Bu (⊥ b)", "relative_intensity": 18, "raman_active": false, "kinetic_energy": "Ca 71%, Fe 21%"}, {"frequency_cm-1": 283, "symmetry": "Ag", "relative_intensity": null, "raman_active": true, "kinetic_energy": "Ca 77%"}, {"frequency_cm-1": 302, "symmetry": "Ag", "relative_intensity": null, "raman_active": true, "kinetic_energy": "Fe 62%, N 21%, Ca 17%", "motion": "bends Fe₂N₄ groups"}, {"frequency_cm-1": 304, "symmetry": "Bg", "relative_intensity": null, "raman_active": true, "kinetic_energy": "N 77%, Ca 23%", "motion": "turns Fe₂N₄ groups"}, {"frequency_cm-1": 339, "symmetry": "Au (∥ b)", "relative_intensity": 27, "raman_active": false, "kinetic_energy": "N 87%", "motion": "bends Fe₂N₄ groups"}, {"frequency_cm-1": 350, "symmetry": "Bg", "relative_intensity": null, "raman_active": true, "kinetic_energy": "N 94%", "motion": "turns Fe₂N₄ groups"}, {"frequency_cm-1": 355, "symmetry": "Au (∥ b)", "relative_intensity": 5, "raman_active": false, "kinetic_energy": "N 90%", "motion": "bends Fe₂N₄ groups"}, {"frequency_cm-1": 421, "symmetry": "Bu (⊥ b)", "relative_intensity": 40, "raman_active": false, "kinetic_energy": "N 84%", "motion": "bends Fe₂N₄ groups"}, {"frequency_cm-1": 432, "symmetry": "Ag", "relative_intensity": null, "raman_active": true, "kinetic_energy": "N 79%"}, {"frequency_cm-1": 450, "symmetry": "Bu (⊥ b)", "relative_intensity": 7, "raman_active": false, "kinetic_energy": "N 86%", "motion": "stretches Fe–N"}, {"frequency_cm-1": 456, "symmetry": "Ag", "relative_intensity": null, "raman_active": true, "kinetic_energy": "N 90%", "motion": "stretches Fe–N antisymmetrically"}, {"frequency_cm-1": 577, "symmetry": "Bu (⊥ b)", "relative_intensity": 100, "raman_active": false, "kinetic_energy": "N 83%, Fe 17%", "motion": "stretches Fe–N"}, {"frequency_cm-1": 599, "symmetry": "Bu (⊥ b)", "relative_intensity": 29, "raman_active": false, "kinetic_energy": "N 83%, Fe 17%", "motion": "stretches Fe–N"}, {"frequency_cm-1": 603, "symmetry": "Ag", "relative_intensity": null, "raman_active": true, "kinetic_energy": "N 78%, Fe 21%", "motion": "stretches Fe–N symmetrically"}, {"frequency_cm-1": 649, "symmetry": "Ag", "relative_intensity": null, "raman_active": true, "kinetic_energy": "N 99%", "motion": "stretches Fe–N symmetrically"}]}, "ground_state": {"method": "r²SCAN", "program": "dft", "energy_above_hull_meV_per_atom": 0, "magnetic_order": "antiferromagnetic"}, "notes_on_the_results": {"notes": ["The Born charges, as means over directions and each element's atoms, are 2.49 for Ca, −0.18 for Fe and −2.40 for N. A line's dipole needn't follow from the mean Born charges, since their principal values run from −2.40 to 1.97 for Fe and from −4.48 to −1.06 for N.", "The remaining notes are on the crystal's structure and ground state.", "Without a U, the gap in r²SCAN of a compound with moments on an open d shell can be several times too narrow."]}, "run_times": {"this_property": ["r²SCAN finite-difference Γ-point phonons with their ground state (20 atoms, 100 k-points, spin-polarised): 34 min on 16 vCPUs (AMD EPYC).", "r²SCAN single point with Berry-phase polarisation, 21 runs (20 atoms, 8×8×8 k-mesh, spin-polarised): 5.2 to 10 min each on 16 vCPUs, summing to 2.8 h.", "HSE06 single point (20 atoms, 30 k-points, spin-polarised): 47 s on 16 vCPUs (AMD EPYC).", "HSE06 DFPT permittivity and Born charges with their ground state (20 atoms, 30 k-points, spin-polarised): 43 min on 32 vCPUs (AMD EPYC).", "Together these used 78 vCPU-hours."]}}